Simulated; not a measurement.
{"formula": "Pb5Ti5O14", "space_group": "P1", "property": "point defect", "of": {"defect": "interstitial H"}, "method": {"name": "DD-RSH-CAM supercell at one k-point, with the atoms held where r²SCAN left them after a search in PBEsol, and corrected for its size", "program": "Our DFT code for the hybrid's energies, with VASP 6.6.1 for the search and the defect's orbitals, our DFT code for the band gap and the permittivities, and pydefect 0.10.1 for the correction", "known_error": "This sort of defect wasn't checked systematically, but donors' levels deeper than 0.1 eV were 0.4 eV from measured ones on average, and anion vacancies' 0.2 eV. Those checks against measurement, and any on this hybrid's levels in the notes, took its energies from VASP, and weren't repeated with our DFT code's, which are used here."}, "notes": ["Charges from +1 to −1 were calculated, in a supercell of 72 atoms whose images lie 9.8 Å apart. There, at one mean-value k-point, away from Γ, VASP relaxed 13 defect structures with PBEsol, and then, with r²SCAN, the best at each charge that the defect held. A relaxation stops, often at its first step in the second functional, once it is predicted to gain under 4 meV more in the first or 8 meV in the second, and that gain is counted. One that runs out of steps may have up to 50 meV left. The size correction (after Kumagai and Oba) uses a static permittivity of 18 to 66 by axis.", "Only its likeliest places were calculated, so a lower one may have been missed. Only the nearest neighbours are listed, so longer bonds may be left out."], "caution": "Some of these results are doubtful; see the notes after them.", "values": {"host_band_gap_eV": 1.86, "stable_charges": [1, 0], "further_charges_may_be_stable": true, "transition_levels": [{"charges": "+1/0", "above_valence_band_eV": 1.17, "below_conduction_band_eV": 0.69}]}, "structure": {"cell": {"a": 6.003, "b": 7.093, "c": 8.505, "alpha": 77.42, "beta": 72.6, "gamma": 82.58}, "sites": [["Pb", "1a", 0, 0, 0], ["Pb", "1a", 0.1799, 0.8269, 0.6375], ["Pb", "1a", 0.4112, 0.6271, 0.2199], ["Pb", "1a", 0.6113, 0.429, 0.8156], ["Pb", "1a", 0.8039, 0.2216, 0.4088], ["Ti", "1a", 0.0509, 0.5223, 0.0145], ["Ti", "1a", 0.226, 0.3504, 0.602], ["Ti", "1a", 0.4351, 0.1352, 0.2098], ["Ti", "1a", 0.6155, 0.9598, 0.7982], ["Ti", "1a", 0.8335, 0.7419, 0.4054], ["O", "1a", -0.0089, 0.2037, 0.6751], ["O", "1a", -0.0026, 0.6831, 0.1817], ["O", "1a", 0.0916, 0.5857, 0.4852], ["O", "1a", 0.1903, 0.4918, 0.7851], ["O", "1a", 0.2039, 0.9879, 0.285], ["O", "1a", 0.3009, 0.3761, 0.0868], ["O", "1a", 0.3989, 0.2881, 0.3832], ["O", "1a", 0.4219, 0.7766, 0.8882], ["O", "1a", 0.4803, 0.1863, 0.6861], ["O", "1a", 0.6016, 0.0802, 0.9836], ["O", "1a", 0.6103, 0.5847, 0.4809], ["O", "1a", 0.6917, 0.9776, 0.2868], ["O", "1a", 0.7962, 0.8851, 0.5879], ["O", "1a", 0.7973, 0.3976, 0.0805]], "relaxed_in": "r²SCAN", "starting_structure": "a calculated one from the Alexandria database"}, "ground_state": {"method": "r²SCAN", "program": "our DFT code", "energy_above_hull_meV_per_atom": 104, "magnetic_order": "none"}, "notes_on_the_results": {"notes": ["VASP then ran DD-RSH-CAM on four of the defect's structures and on the perfect cell, with the atoms held. Those are the states that were stable in r²SCAN or might become so, and the hybrid hasn't tested any other charge. The valence-band top is the perfect cell's highest level, moved by r²SCAN's step from its k-point to the true top, and the gap of 1.9 eV is DD-RSH-CAM's by our DFT code. These values leave out spin–orbit coupling, which widens the ground state's gap by 0.06 eV. DD-RSH-CAM's share of exact exchange falls from 100% at short range to 14% at long range, which is the inverse of the crystal's electronic permittivity, and is half way between at 0.4 Å. Where a band edge is made of d levels whose shell isn't full, DD-RSH-CAM's gap can be far too wide: by 1 to 3 eV in the monoxides from MnO to NiO (Liu et al., 2020, J. Phys.: Condens. Matter 32, 015502). In our tests it is 0.7 eV too wide in TiO₂, whose shell is empty, and in LiCoO₂, whose cobalt has no moment, it is 6.5 eV where HSE06 gives 4.2. Our DFT code then ran each of VASP's DD-RSH-CAM supercells again, with its own PAW files, starting from VASP's spins, and sought no other spin. The hybrid's energies and forces, the potentials for its size corrections and the perfect cell's levels are all our DFT code's. VASP's runs give only the shapes and heights of the defect's orbitals, which decide whether a state counts, and the atoms' shares of the spin.", "As the Fermi level rises through the gap, the defect's charge goes from +1 to 0. (+1/0) lies 1.17 eV above the valence-band top and 0.69 eV below the conduction-band bottom. No negative state was found to be stable in the gap (but no starting structure put a second electron into the first one's distortion).", "Counting from the valence-band top, the study from r²SCAN's energies, in HSE06's gap of 1.4 eV, has (+1/0) at 1.22 eV. That puts (+1/0) 0.16 eV below HSE06's conduction-band bottom. That study's energy at a charge of 0 isn't plain r²SCAN's, whose self-interaction tends to spread a carrier. The trapped electron's energy is taken from its orbital, as calculated in the same structure without that carrier.", "At a charge of +1, it has 2 Ti at 2.15 Å, 2 Pb at 2.47 to 2.53 Å and 2 O at 2.62 Å. At a charge of 0, with one unpaired electron and 85% of the atoms' spin on one Ti, it has 2 Ti at 2.14 to 2.18 Å, 2 Pb at 2.47 to 2.52 Å and 1 O at 2.60 Å.", "At a charge of 0, DD-RSH-CAM leaves a force of 1.7 eV/Å, net of any in the perfect cell, on an atom, so that state might gain up to some tenths of an eV by relaxing.", "The remaining notes are on the crystal's structure and ground state.", "At its size, the gap in r²SCAN is typically 20 to 40% too narrow, by our tests, and can be under half the real one."]}, "run_times": {"this_property": ["Our DFT code, r²SCAN DFPT permittivity and Born charges with their ground state (24 atoms, 75 k-points, further k-points of its own for the field's response): 85 s on 16 vCPUs (AMD EPYC).", "Our DFT code, RPA@r²SCAN dielectric matrix at one q-point with its ground state (24 atoms, 2 k-points, 1,403 empty bands, 150 eV screening cutoff): 44 s on 16 vCPUs (AMD EPYC).", "Our DFT code, DD-RSH-CAM single point (24 atoms, 48 k-points): 5.4 min on 32 vCPUs (AMD EPYC).", "Our DFT code, DD-RSH-CAM's screened stand-in single point with band energies (24 atoms, 48 k-points, bands at 6 k-points): 8.8 min on 32 vCPUs (AMD EPYC).", "Our DFT code, r²SCAN single point (24 atoms, 32 k-points): 29 s on 4 vCPUs (AMD EPYC).", "Our DFT code, r²SCAN single point (24 atoms, 120 k-points): 26 s on 16 vCPUs (AMD EPYC).", "Our DFT code, HSE06 single point with band energies (24 atoms, 48 k-points, bands at 6 k-points): 5.8 min on 32 vCPUs (AMD EPYC).", "Our DFT code, r²SCAN single point with band energies (24 atoms, 60 k-points, bands at 4 k-points): 18 s on 16 vCPUs (AMD EPYC).", "Our DFT code, r²SCAN DFPT Γ-point phonons, permittivity and Born charges with their ground state (24 atoms, 75 k-points, further k-points of its own for the field's response): 4.3 min on 16 vCPUs (AMD EPYC).", "pydefect, finite-size charge corrections, 24 runs: 2 to 5 s each on 4 vCPUs, summing to 66 s.", "Our DFT code, DD-RSH-CAM single point of a supercell, 5 runs (1 k-point): from 3.1 min (72 atoms) to 40 min (73 atoms, spin-polarised) on 4 vCPUs (Intel Xeon), summing to 81 min.", "Its runs, timed or not, include those on the perfect crystal, and the semilocal search for the defect's structures."]}}